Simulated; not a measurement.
{"formula": "K2Li4BiSb", "space_group": "Pmm2", "property": "relaxed structure and formation energy", "method": {"name": "r²SCAN+rVV10", "program": "dft"}, "notes": ["A learned potential took the relaxation's first steps, and DFT finished it. No distortion of lower symmetry was looked for, except any that an order of spins or orbitals brings, so the crystal may be unstable against one.", "The values with spin–orbit coupling rest on a further run, with no atom moved. All the others leave it out.", "The hull is built from a list of measured and predicted phases of these elements, in the same method. Most of those were relaxed by a learned potential and then loosely by DFT, which in a few left the potential's cell as it was.", "Without spin–orbit coupling, which lowers free atoms of Tl, Pb, Bi and Po, the cohesive energy is too high.", "A label such as K1 counts that element's sites, in the structure's order.", "Our list of phases has no other structure of this formula, so none was compared.", "Without spin–orbit coupling, the gap in r²SCAN+rVV10 of a compound of Pb, Bi or Po can be far wider than the real one, as it is in PbTe and Bi₂Te₃.", "With spin–orbit coupling a gap in r²SCAN+rVV10 is usually too narrow, so it needn't be nearer the real one than the gap without."], "structure": {"cell": {"a": 4.803, "b": 7.114, "c": 6.492}, "sites": [["K", "1a", 0, 0, 0], ["K", "1d", 0.5, 0.5, 0.2232], ["Li", "2g", 0, 0.1961, 0.5026], ["Li", "2h", 0.5, 0.298, 0.7111], ["Bi", "1b", 0, 0.5, 0.7911], ["Sb", "1c", 0.5, 0, 0.4322]], "relaxed_in": "r²SCAN+rVV10", "before_relaxation": {"source": "a calculated one from the Open Quantum Materials Database", "space_group": "Pmm2", "cell": {"a": 4.785, "b": 7.039, "c": 6.44}, "sites": [["K", "1a", 0, 0, 0], ["K", "1d", 0.5, 0.5, 0.2294], ["Li", "2g", 0, 0.1971, 0.5032], ["Li", "2h", 0.5, 0.2962, 0.714], ["Bi", "1b", 0, 0.5, 0.7997], ["Sb", "1c", 0.5, 0, 0.4271]]}}, "values": {"formation_energy_eV_per_atom": -0.642, "energy_above_hull_meV_per_atom": 1, "cohesive_energy_eV_per_atom": 2.35, "band_gap_eV": 1.04, "gap_is_direct": true, "least_direct_gap_eV": 1.04, "density_g_per_cm3": 3.27, "volume_Å3_per_atom": 27.73, "magnetic_order": "none", "formation_energy_with_spin_orbit_eV_per_atom": -0.633, "band_gap_with_spin_orbit_eV": 0.86, "least_direct_gap_with_spin_orbit_eV": 0.86, "dimensions_of_bonding": 3, "is_polar": true, "nearest_neighbours_Å": {"Li–Li": 2.79, "Li–Sb": 2.79, "Li–Bi": 2.85, "K–Li": 3.48}, "neighbours": {"K1": "8 Li (2 at 3.52, 2 at 3.55 and 4 at 3.71 Å), 2 Sb at 3.69 Å and 2 Bi at 3.81 Å [2 more Sb at 4.40 Å]", "K2": "8 Li (2 at 3.48, 2 at 3.62 and 4 at 3.71 Å), 2 Bi at 3.69 Å and 2 Sb at 3.81 Å [2 more Bi at 4.40 Å]", "Li1": "3 Li (1 at 2.79 and 2 at 2.85 Å), 2 Sb at 2.81 Å, 1 Bi at 2.86 Å and 4 K (1 at 3.52, 1 at 3.55 and 2 at 3.71 Å)", "Li2": "1 Sb at 2.79 Å, 2 Bi at 2.85 Å, 3 Li (2 at 2.85 and 1 at 2.87 Å) and 4 K (1 at 3.48, 1 at 3.62 and 2 at 3.71 Å)", "Bi": "6 Li (4 at 2.85 and 2 at 2.86 Å) and 4 K (2 at 3.69 and 2 at 3.81 Å) [2 more K at 4.40 Å]", "Sb": "6 Li (2 at 2.79 and 4 at 2.81 Å) and 4 K (2 at 3.69 and 2 at 3.81 Å) [2 more K at 4.40 Å]"}, "lowest_mixture_of_other_formulas": [{"formula": "KLi2Bi", "space_group": "Pmmn", "share_of_atoms": 0.5, "formation_energy_eV_per_atom": -0.599, "structure_is_by_analogy": true}, {"formula": "KLi2Sb", "space_group": "Pmmn", "share_of_atoms": 0.5, "formation_energy_eV_per_atom": -0.686, "structure_is_by_analogy": true}], "energy_above_that_mixture_meV_per_atom": 1}, "notes_on_the_results": {"notes": ["The formation energy is relative to bcc K, bcc Li, rhombohedral Bi and rhombohedral Sb.", "No moments survive from a start with parallel spins.", "The band gap is direct, at Γ.", "Spin–orbit coupling changes the gap by at most a third, and on average narrows the direct gaps by under a third of the least one, so the bands are taken not to be inverted by it."], "on_the_method": {"known_error": "On compounds with a large volume per atom in our tests, it missed measured formation enthalpies by 0.06 eV per atom and volumes by 1.7% on average. Its competing phases and elements may have used any of our builds. Put on one zero, their energies agreed within 0.13 meV per atom in nine of ten, but about one magnetic run in fifty ended in another state."}}, "run_times": {"relaxation_and_ground_state": ["The learned potential PET-MAD, first guess at the structure, which DFT may not use (8 atoms): 12 s on 4 vCPUs (AMD EPYC).", "r²SCAN+rVV10 single point, 3 runs (8 atoms): from 9 s (24 k-points) to 17 s (200 k-points) on 4 vCPUs (Intel Xeon), summing to 43 s.", "r²SCAN+rVV10 relaxation (8 atoms, 48 k-points, 4 steps): 19 s on 4 vCPUs (Intel Xeon).", "r²SCAN+rVV10 single point with band energies, 2 runs (8 atoms, 48 k-points): 8 s (bands at 4 k-points) and 22 s (bands at 72 k-points) on 4 vCPUs (Intel Xeon).", "r²SCAN+rVV10+SOC single point with band energies, 2 runs (8 atoms, 24 k-points): 6 s (bands at 12 k-points) and 7 s (with a search for the band edges over many further k-points) on 16 vCPUs (Intel Xeon).", "Together these used 10 vCPU-minutes."]}}